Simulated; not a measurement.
{"formula": "NiRh2S4", "space_group": "Fd-3m", "property": "relaxed structure and formation energy", "method": {"name": "r²SCAN", "program": "dft", "known_error": "On magnetic metals in our tests, it missed measured formation enthalpies by 0.08 eV per atom and volumes by 2% on average. Its competing phases and elements may have used any of our builds. Put on one zero, their energies agreed within 0.13 meV per atom in nine of ten, but about one magnetic run in fifty ended in another state."}, "notes": ["A learned potential took the relaxation's first steps, and DFT finished it. No distortion of lower symmetry was looked for, except any that an order of spins or orbitals brings, so the crystal may be unstable against one.", "The hull is built from a list of measured and predicted phases of these elements, in the same method. Most of those were relaxed by a learned potential and then loosely by DFT, which in a few left the potential's cell as it was.", "In our tests the cohesive energies of 22 transition metals missed by 0.4 eV per atom on average, and a compound carries its elements' errors in proportion.", "The states at the Fermi level are averaged over about 0.1 eV.", "The formation energy is relative to ferromagnetic fcc Ni, fcc Rh and orthorhombic S₈.", "Without a U, r²SCAN can turn an insulating sulfide or selenide with moments into a metal, as r²SCAN did GaV₄S₈ in our tests, though most such metals had no gap in HSE06 either."], "caution": "Some of these results are doubtful; see the notes after them.", "values": {"formation_energy_eV_per_atom": -0.589, "energy_above_hull_meV_per_atom": 0, "cohesive_energy_eV_per_atom": 4.5, "band_gap_eV": 0.0, "states_at_fermi_level_per_eV_per_atom": 0.5, "unenhanced_sommerfeld_coefficient_mJ_per_K2_per_mol_of_atoms": 1.18, "density_g_per_cm3": 5.75, "volume_Å3_per_atom": 16.21, "magnetic_order": "antiferromagnetic", "kind_of_order_is_decided_in_this_method": true, "net_moment_μB_per_formula_unit": 0.0, "dimensions_of_bonding": 3, "is_polar": false, "nearest_neighbours_Å": {"Ni–S": 2.19, "Rh–S": 2.37}, "neighbours": {"Ni": "4 S at 2.19 Å [NiS₄ tetrahedron]", "Rh": "6 S at 2.37 Å [RhS₆ octahedron]", "S": "1 Ni at 2.19 Å and 3 Rh at 2.37 Å"}, "shortest_distances_of_other_pairs_Å": {"Rh–Rh": 3.42}, "lowest_mixture_of_other_formulas": [{"formula": "Rh2S3", "space_group": "Pbcn", "share_of_atoms": 0.714, "formation_energy_eV_per_atom": -0.626, "structure_is_from": "the Materials Project"}, {"formula": "NiS", "space_group": "P6_3/mmc", "share_of_atoms": 0.286, "formation_energy_eV_per_atom": -0.486}], "energy_above_that_mixture_meV_per_atom": -3}, "structure": {"origin_choice": 2, "cell": {"a": 9.682}, "sites": [["Ni", "8a", 0.125, 0.125, 0.125], ["Rh", "16d", 0.5, 0.5, 0.5], ["S", "32e", 0.2554, 0.2554, 0.2554]], "relaxed_in": "r²SCAN", "before_relaxation": {"source": "a calculated one from the Materials Project", "space_group": "Fd-3m", "origin_choice": 2, "cell": {"a": 9.736}, "sites": [["Ni", "8a", 0.125, 0.125, 0.125], ["Rh", "16d", 0.5, 0.5, 0.5], ["S", "32e", 0.2554, 0.2554, 0.2554]]}}, "notes_on_the_results": {"notes": ["Through its 4 S, Ni shares corners with 12 Rh. Through its 6 S, Rh shares edges with 6 Rh, and corners with 6 Ni.", "Learned potentials relaxed some other structures of this formula and put them higher, and DFT didn't calculate them. The nearest is in space group C2/m, and is estimated to lie about 95 meV per atom higher.", "The relaxed crystal is itself among the listed phases, one from the Materials Project, and the Materials Project or the COD lists a sample in its space group.", "Only some starts reach its moments, and DFT often gives such a metal moments that the real one lacks, so this one's may not be real."]}, "run_times": {"relaxation_and_ground_state": ["r²SCAN single point, 13 runs: from 5 s (14 atoms, 5×5×5 k-mesh, light settings) to 40 s (14 atoms, 432 k-points, spin-polarised) on 4 vCPUs, summing to 3.1 min.", "r²SCAN single point, 8 runs (spin-polarised): from 9 s (14 atoms, 8×8×8 k-mesh) to 31 s (28 atoms, 256 k-points) on 16 vCPUs (AMD EPYC), summing to 2.3 min.", "r²SCAN relaxation, 3 runs: from 7 s (14 atoms, 6×6×6 k-mesh, 5 steps) to 30 s (28 atoms, 108 k-points, spin-polarised, 6 steps) on 16 vCPUs (AMD EPYC), summing to 45 s.", "r²SCAN single point with band energies (28 atoms, 256 k-points, bands at 68 k-points, spin-polarised): 52 s on 16 vCPUs (AMD EPYC).", "Together these used 74 vCPU-minutes."]}}